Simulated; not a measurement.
{"formula": "BaCu2ZrS4", "space_group": "I222", "property": "electric field gradients and quadrupole couplings", "method": {"name": "r²SCAN", "program": "dft", "known_error": "In our tests on 74 crystals, 83 quadrupole couplings of various elements lay typically 10% from the measured ones, and within 25% four times in five, though small ones can be far off."}, "notes": ["The gradients are for atoms at rest. Vzz is the tensor's principal value of largest size. A coupling is the size of eQVzz/h, for the isotope's tabulated quadrupole moment Q (Stone, IAEA, INDC(NDS)-0833, 2021).", "The remaining notes are on the crystal's structure and ground state.", "r²SCAN puts Cu's and Ag's filled d levels too high, so such a compound's gap is typically 0.6 to 1.1 eV too narrow, and can close."], "values": {"sites": {"Ba": {"Vzz_1e21_V_per_m2": 6.38, "asymmetry": 0.45, "isotope": "137Ba", "quadrupole_coupling_size_MHz": 36.4, "highest_NQR_line_MHz": 18.8}, "Cu": {"Vzz_1e21_V_per_m2": -8.77, "asymmetry": 0.06, "Vzz_axis": "towards a neighbouring S", "isotope": "63Cu", "quadrupole_coupling_size_MHz": 46.6, "highest_NQR_line_MHz": 23.3}, "Zr": {"Vzz_1e21_V_per_m2": -3.35, "asymmetry": 0.18, "isotope": "91Zr", "quadrupole_coupling_size_MHz": 14.2, "highest_NQR_line_MHz": 4.24}, "S": {"Vzz_1e21_V_per_m2": 3.95, "asymmetry": 0.38, "isotope": "33S", "quadrupole_coupling_size_MHz": 6.63, "highest_NQR_line_MHz": 3.39}}}, "structure": {"cell": {"a": 6.176, "b": 7.505, "c": 8.335}, "sites": [["Ba", "2a", 0, 0, 0], ["Cu", "4j", 0, 0.5, 0.1497], ["Zr", "2c", 0, 0, 0.5], ["S", "8k", 0.2252, 0.1794, 0.3236]], "relaxed_in": "r²SCAN", "starting_structure": "a calculated one from the Alexandria database"}, "ground_state": {"method": "r²SCAN", "program": "dft", "energy_above_hull_meV_per_atom": 93, "magnetic_order": "none"}, "notes_on_the_results": {"notes": ["Among the atoms of Cu, Vzz lies along 2 different directions.", "By Löwdin's projections, Cu's d orbitals hold 9.77 electrons, and dxy + dx²−y² − (dxz + dyz)/2 − dz² is +0.14, with z along the axis of Vzz. These counts move charge from anions to cations, so they compare only between sites with like neighbours, and to about 0.03 electron. A positive imbalance makes Vzz more positive, but uneven p orbitals, which aren't counted, often outweigh it."]}, "run_times": {"this_property": ["r²SCAN single point with electric field gradients (8 atoms, 6×6×6 k-mesh): 18 s on 4 vCPUs (AMD EPYC).", "r²SCAN single point (8 atoms, 6×6×6 k-mesh): 23 s on 4 vCPUs (AMD EPYC).", "Together these used 2.7 vCPU-minutes."]}}